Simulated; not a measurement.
{"formula": "YIrAsO", "space_group": "P4/nmm", "property": "plasma frequency and Fermi velocity", "method": {"name": "r²SCAN", "program": "The DFT code and BoltzTraP2 26.3.1", "known_error": "In our tests on 28 metals, its plasma frequencies missed the measured ones by 13% in the median and were mostly too high, most of all in the magnets Fe and FeSn, at 1.7 and 2.6 times the measured."}, "notes": ["BoltzTraP2 interpolated the bands from 369 irreducible k-points. The sums over the Fermi surface are at 300 K, without spin–orbit coupling. The plasma frequency is Drude's, unscreened. All electrons are taken to have one mean free path λ, which isn't calculated. Correlations that make electrons heavier are left out."], "structure": {"origin_choice": 2, "cell": {"a": 4.008, "c": 8.14}, "sites": [["Y", "2c", 0.25, 0.25, 0.3706], ["Ir", "2a", 0.75, 0.25, 0], ["As", "2c", 0.25, 0.25, 0.8263], ["O", "2b", 0.75, 0.25, 0.5]], "relaxed_in": "r²SCAN", "starting_structure": "a calculated one from the Open Quantum Materials Database"}, "values": {"plasma_frequency_eV": 3.57, "rms_fermi_velocity_1e5_m_per_s": 5.68, "resistivity_times_mean_free_path_1e-16_ohm_m2": 22.2, "lowest_plasma_frequency_eV": 0.77, "highest_plasma_frequency_eV": 4.34, "resistivity_times_mean_free_path_along_best_axis_1e-16_ohm_m2": 15.1, "resistivity_times_mean_free_path_along_worst_axis_1e-16_ohm_m2": 428}, "ground_state": {"method": "r²SCAN", "program": "dft", "energy_above_hull_meV_per_atom": 46, "magnetic_order": "none"}, "notes_on_the_results": {"notes": ["The plasma frequency is 4.34 eV in the ab plane and 0.77 along c, with a root mean square of 3.57. On their own k-mesh, these sums have 0.25 states per eV and atom at the Fermi level.", "The resistivity times λ is 15.1 × 10⁻¹⁶ Ω m² in the ab plane and 428 along c, with a harmonic mean of 22.2."]}, "run_times": {"this_property": ["r²SCAN single point with band energies, 2 runs (8 atoms, 384 k-points): 11 s (bands at 65 k-points) and 13 s (bands at 160 k-points) on 4 vCPUs (AMD EPYC).", "r²SCAN single point with band energies, 3 runs (8 atoms, 384 k-points): from 5 s (bands at 320 k-points) to 13 s (bands at 369 k-points) on 16 vCPUs (AMD EPYC), summing to 26 s.", "BoltzTraP2, band interpolation and Boltzmann transport, 3 runs (8 atoms, 2 bands): from 4 s (65 irreducible k-points) to 4 s (369 irreducible k-points) on 4 vCPUs (AMD EPYC), summing to 12 s.", "Together these used 9.3 vCPU-minutes."]}}